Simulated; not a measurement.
{"series": "Al0.75Sc0.25N with 4 B on cation sites, in a cell of 48 formula units, as a film", "what_changes": "the strain", "about": "These values are gathered from the members' own records, and the series may have further members that aren't given here. A pair of members is compared in the methods that have both. The methods disagree on it if two put it in opposite orders, each by more than any stated margin, and it's otherwise too close to tell if one is within that margin. Signs are counted likewise. A percentage is null where the mean size is within the margin. Agreement between methods doesn't show that they're right.", "quantities": [{"quantity": "the wurtzite phase's gap, in eV", "methods_and_checks": ["DFT, from structures that the learned potential PET-MAD proposed. Each semilocal functional has its own relaxations, and any other method is a single point on those of r²SCAN+rVV10. A film is a bulk cell, strained from its own composition's stress-free wurtzite phase. The gap counts a defect's level. The nearest checks against measurements follow. The HSE06 gap, against AlScN, AlBN, AlYN and ZnMgO films: 12% off on 13 values (mark 10%); the changes are 39% off; 7 of 8 go the right way. This missed our marks."], "members": [{"member": "-3%", "r²SCAN+rVV10": 2.83, "r²SCAN": 2.84, "PBEsol": 2.46, "LDA": 2.46, "HSE06": 3.63}, {"member": "-2%", "r²SCAN+rVV10": 2.75, "r²SCAN": 2.76, "PBEsol": 2.38, "LDA": 2.36, "HSE06": 3.56}, {"member": "-1%", "r²SCAN+rVV10": 2.65, "r²SCAN": 2.67, "PBEsol": 2.29, "LDA": 2.26, "HSE06": 3.47}, {"member": "0%", "r²SCAN+rVV10": 2.55, "r²SCAN": 2.57, "PBEsol": 2.18, "LDA": 2.15, "HSE06": 3.38}, {"member": "1%", "r²SCAN+rVV10": 2.44, "r²SCAN": 2.47, "PBEsol": 2.07, "LDA": 2.03, "HSE06": 3.28}, {"member": "2%", "r²SCAN+rVV10": 2.34, "r²SCAN": 2.37, "PBEsol": 1.97, "LDA": 1.92, "HSE06": 3.18}, {"member": "3%", "r²SCAN+rVV10": 2.25, "r²SCAN": 2.28, "PBEsol": 1.88, "LDA": 1.82, "HSE06": 3.1}], "agreement": {"margin": 0.03, "all methods": {"on_each_member's_sign": {"agree": 7, "disagree": 0}, "on_each_pair's_order": {"agree": 21, "disagree": 0}}, "r²SCAN against r²SCAN+rVV10": {"on_each_member's_sign": {"agree": 7, "disagree": 0}, "on_each_pair's_order": {"agree": 21, "disagree": 0}, "mean_difference": 0.0214, "mean_absolute_difference_as_percent_of_the_mean_size": 0.8, "mean_absolute_difference_in_changes_between_members_as_percent_of_their_mean_size": 4.0}, "PBEsol against r²SCAN+rVV10": {"on_each_member's_sign": {"agree": 7, "disagree": 0}, "on_each_pair's_order": {"agree": 21, "disagree": 0}, "mean_difference": -0.369, "mean_absolute_difference_as_percent_of_the_mean_size": 14.5, "mean_absolute_difference_in_changes_between_members_as_percent_of_their_mean_size": 1.1}, "LDA against r²SCAN+rVV10": {"on_each_member's_sign": {"agree": 7, "disagree": 0}, "on_each_pair's_order": {"agree": 21, "disagree": 0}, "mean_difference": -0.401, "mean_absolute_difference_as_percent_of_the_mean_size": 15.8, "mean_absolute_difference_in_changes_between_members_as_percent_of_their_mean_size": 9.4}, "HSE06 against r²SCAN+rVV10": {"on_each_member's_sign": {"agree": 7, "disagree": 0}, "on_each_pair's_order": {"agree": 21, "disagree": 0}, "mean_difference": 0.827, "mean_absolute_difference_as_percent_of_the_mean_size": 32.5, "mean_absolute_difference_in_changes_between_members_as_percent_of_their_mean_size": 8.3}}}, {"quantity": "the barrier to uniform reversal by the layered hexagonal structure, in meV per formula unit", "methods_and_checks": ["DFT, from structures that the learned potential PET-MAD proposed. Each semilocal functional has its own relaxations, and any other method is a single point on those of r²SCAN+rVV10. A film is a bulk cell, strained from its own composition's stress-free wurtzite phase. A barrier is its top over the starting state, so it leaves out the larger climb from any lower structure on the way. Barriers have no measured values. The nearest checks against measurements follow, for r²SCAN+rVV10. The steepest slope of a uniform reversal's energy against its polarisation, in stress-free cells, against alloy films' coercive fields: 4.0 times as large on 9 values (mark 50%). This missed our marks. In clamped AlScN it's 6 times. Films switch by nuclei and moving walls. That slope's relative changes, against those of coercive fields: the changes are 39% off; 12 of 14 go the right way. This met our marks."], "members": [{"member": "-3%", "r²SCAN+rVV10": 344.3, "r²SCAN": 346.6, "PBEsol": 313.7, "LDA": 318.2, "HSE06": 339.9}, {"member": "-2%", "r²SCAN+rVV10": 298.5, "r²SCAN": 304.6, "PBEsol": 260.5, "LDA": 261.7, "HSE06": 296.2}, {"member": "-1%", "r²SCAN+rVV10": 258.2, "r²SCAN": 265.6, "PBEsol": 222.5, "LDA": 220.4, "HSE06": 256.8}, {"member": "0%", "note": "Its own record lists a doubt. In r²SCAN the band by the layered hexagonal structure settled on another way than in r²SCAN+rVV10, so its top (214.7 meV per formula unit) isn't counted as this route's barrier.", "r²SCAN+rVV10": 206.0, "PBEsol": 172.6, "LDA": 168.7, "HSE06": 206.4}, {"member": "1%", "r²SCAN+rVV10": 171.3, "r²SCAN": 181.2, "PBEsol": 138.0, "LDA": 132.4, "HSE06": 173.0}, {"member": "2%", "r²SCAN+rVV10": 141.7, "r²SCAN": 152.3, "PBEsol": 108.9, "LDA": 102.1, "HSE06": 144.4}, {"member": "3%", "r²SCAN+rVV10": 116.3, "r²SCAN": 127.3, "PBEsol": 84.7, "LDA": 77.2, "HSE06": 119.9}], "agreement": {"margin": 2.0, "all methods": {"on_each_member's_sign": {"agree": 7, "disagree": 0}, "on_each_pair's_order": {"agree": 21, "disagree": 0}}, "PBEsol against r²SCAN+rVV10": {"on_each_member's_sign": {"agree": 7, "disagree": 0}, "on_each_pair's_order": {"agree": 21, "disagree": 0}, "mean_difference": -33.6, "mean_absolute_difference_as_percent_of_the_mean_size": 15.3, "mean_absolute_difference_in_changes_between_members_as_percent_of_their_mean_size": 2.9}, "LDA against r²SCAN+rVV10": {"on_each_member's_sign": {"agree": 7, "disagree": 0}, "on_each_pair's_order": {"agree": 21, "disagree": 0}, "mean_difference": -36.5, "mean_absolute_difference_as_percent_of_the_mean_size": 16.6, "mean_absolute_difference_in_changes_between_members_as_percent_of_their_mean_size": 4.3}, "HSE06 against r²SCAN+rVV10": {"on_each_member's_sign": {"agree": 7, "disagree": 0}, "on_each_pair's_order": {"agree": 21, "disagree": 0}, "mean_difference": 0.0429, "mean_absolute_difference_as_percent_of_the_mean_size": 1.1, "mean_absolute_difference_in_changes_between_members_as_percent_of_their_mean_size": 3.4}, "r²SCAN against r²SCAN+rVV10": {"on_each_member's_sign": {"agree": 6, "disagree": 0}, "on_each_pair's_order": {"agree": 15, "disagree": 0}, "mean_difference": 7.88, "mean_absolute_difference_as_percent_of_the_mean_size": 3.6, "mean_absolute_difference_in_changes_between_members_as_percent_of_their_mean_size": 3.5}}}, {"quantity": "the barrier on the lowest free path found, in meV per formula unit", "methods_and_checks": ["DFT, from structures that the learned potential PET-MAD proposed. Each semilocal functional has its own relaxations, and any other method is a single point on those of r²SCAN+rVV10. A film is a bulk cell, strained from its own composition's stress-free wurtzite phase. A barrier is its top over the starting state, so it leaves out the larger climb from any lower structure on the way. On a free path the rows of atoms needn't reverse in step, so its barrier depends on the cell's size. The main method is r²SCAN+rVV10. The other methods have only the saddle that is highest in the main one. Barriers have no measured values. The nearest checks against measurements follow, for r²SCAN+rVV10. The steepest slope of a uniform reversal's energy against its polarisation, in stress-free cells, against alloy films' coercive fields: 4.0 times as large on 9 values (mark 50%). This missed our marks. In clamped AlScN it's 6 times. Films switch by nuclei and moving walls. That slope's relative changes, against those of coercive fields: the changes are 39% off; 12 of 14 go the right way. This met our marks."], "members": [{"member": "-3%", "r²SCAN+rVV10": 55.5, "r²SCAN": 55.2, "PBEsol": 45.4, "LDA": 44.4, "HSE06": 49.3}, {"member": "-2%", "r²SCAN+rVV10": 57.0, "r²SCAN": 56.3, "PBEsol": 48.8, "LDA": 48.4, "HSE06": 51.4}, {"member": "-1%", "r²SCAN+rVV10": 60.7, "r²SCAN": 59.9, "PBEsol": 51.9, "LDA": 51.0, "HSE06": 58.2}, {"member": "0%", "r²SCAN+rVV10": 55.8, "r²SCAN": 56.2, "PBEsol": 50.0, "LDA": 48.7, "HSE06": 54.0}, {"member": "1%", "r²SCAN+rVV10": 51.2, "r²SCAN": 52.2, "PBEsol": 42.7, "LDA": 37.4, "HSE06": 49.3}, {"member": "2%", "r²SCAN+rVV10": 55.0, "r²SCAN": 55.4, "PBEsol": 44.0, "LDA": 38.4, "HSE06": 54.3}, {"member": "3%", "r²SCAN+rVV10": 43.3, "r²SCAN": 44.4, "PBEsol": 30.5, "LDA": 26.9, "HSE06": 44.5}], "agreement": {"margin": 2.0, "all methods": {"on_each_member's_sign": {"agree": 7, "disagree": 0}, "on_each_pair's_order": {"agree": 12, "disagree": 2, "too_close_to_tell": 7}}, "r²SCAN against r²SCAN+rVV10": {"on_each_member's_sign": {"agree": 7, "disagree": 0}, "on_each_pair's_order": {"agree": 15, "disagree": 0, "too_close_to_tell": 6}, "mean_difference": 0.157, "mean_absolute_difference_as_percent_of_the_mean_size": 1.2, "mean_absolute_difference_in_changes_between_members_as_percent_of_their_mean_size": 15.2}, "PBEsol against r²SCAN+rVV10": {"on_each_member's_sign": {"agree": 7, "disagree": 0}, "on_each_pair's_order": {"agree": 13, "disagree": 0, "too_close_to_tell": 8}, "mean_difference": -9.31, "mean_absolute_difference_as_percent_of_the_mean_size": 17.2, "mean_absolute_difference_in_changes_between_members_as_percent_of_their_mean_size": 43.7}, "LDA against r²SCAN+rVV10": {"on_each_member's_sign": {"agree": 7, "disagree": 0}, "on_each_pair's_order": {"agree": 14, "disagree": 0, "too_close_to_tell": 7}, "mean_difference": -11.9, "mean_absolute_difference_as_percent_of_the_mean_size": 22.0, "mean_absolute_difference_in_changes_between_members_as_percent_of_their_mean_size": 74.6}, "HSE06 against r²SCAN+rVV10": {"on_each_member's_sign": {"agree": 7, "disagree": 0}, "on_each_pair's_order": {"agree": 14, "disagree": 0, "too_close_to_tell": 7}, "mean_difference": -2.5, "mean_absolute_difference_as_percent_of_the_mean_size": 5.3, "mean_absolute_difference_in_changes_between_members_as_percent_of_their_mean_size": 50.6}}}, {"quantity": "the polarisation that reverses by the layered hexagonal structure, in μC/cm²", "methods_and_checks": ["DFT, from structures that the learned potential PET-MAD proposed. Each semilocal functional has its own relaxations, and any other method is a single point on those of r²SCAN+rVV10. A film is a bulk cell, strained from its own composition's stress-free wurtzite phase. The nearest checks against measurements follow, for r²SCAN+rVV10. The polarisation, against the remanent one of AlScN, AlBN, AlYN, AlGdN, GaScN and ZnMgO films: 7% off on 15 values (mark 10%); the changes are 37% off; 6 of 6 go the right way. This met our marks."], "members": [{"member": "-3%", "r²SCAN+rVV10": 137.0, "r²SCAN": 136.9, "PBEsol": 136.3, "LDA": 138.1}, {"member": "-2%", "r²SCAN+rVV10": 129.8, "r²SCAN": 129.7, "PBEsol": 130.2, "LDA": 131.8}, {"member": "-1%", "r²SCAN+rVV10": 124.5, "r²SCAN": 124.6, "PBEsol": 123.6, "LDA": 125.0}, {"member": "0%", "r²SCAN+rVV10": 122.2, "r²SCAN": 122.4, "PBEsol": 121.0, "LDA": 122.1}, {"member": "1%", "r²SCAN+rVV10": 116.1, "r²SCAN": 116.6, "PBEsol": 114.5, "LDA": 115.3}, {"member": "2%", "r²SCAN+rVV10": 110.0, "r²SCAN": 110.7, "PBEsol": 107.8, "LDA": 108.2}, {"member": "3%", "r²SCAN+rVV10": 104.8, "r²SCAN": 105.7, "PBEsol": 101.9, "LDA": 101.8}], "agreement": {"margin": 0.3, "all methods": {"on_each_member's_sign": {"agree": 7, "disagree": 0}, "on_each_pair's_order": {"agree": 21, "disagree": 0}}, "r²SCAN against r²SCAN+rVV10": {"on_each_member's_sign": {"agree": 7, "disagree": 0}, "on_each_pair's_order": {"agree": 21, "disagree": 0}, "mean_difference": 0.314, "mean_absolute_difference_as_percent_of_the_mean_size": 0.3, "mean_absolute_difference_in_changes_between_members_as_percent_of_their_mean_size": 3.5}, "PBEsol against r²SCAN+rVV10": {"on_each_member's_sign": {"agree": 7, "disagree": 0}, "on_each_pair's_order": {"agree": 21, "disagree": 0}, "mean_difference": -1.3, "mean_absolute_difference_as_percent_of_the_mean_size": 1.2, "mean_absolute_difference_in_changes_between_members_as_percent_of_their_mean_size": 9.4}, "LDA against r²SCAN+rVV10": {"on_each_member's_sign": {"agree": 7, "disagree": 0}, "on_each_pair's_order": {"agree": 21, "disagree": 0}, "mean_difference": -0.3, "mean_absolute_difference_as_percent_of_the_mean_size": 1.1, "mean_absolute_difference_in_changes_between_members_as_percent_of_their_mean_size": 15.3}}}]}